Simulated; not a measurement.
{"formula": "BiCdS2Br", "space_group": "C2/m", "property": "point defect", "of": {"defect": "Fe on Cd's site", "site": ["Cd", "2a", 0, 0, 0]}, "method": {"name": "DD-RSH-CAM supercell at one k-point, with the atoms held where r²SCAN left them after a search in PBEsol, and corrected for its size", "program": "VASP 6.6.1, with our DFT code for the band gap and the permittivities, and pydefect 0.10.1 for the correction", "known_error": "Only four levels of V to Ni in semiconductors were checked, which were 0.5 eV from measured ones on average and up to 1.2."}, "notes": ["Where Fe has a partly filled d or f shell, its levels are less sure, since its structures and spins come from semilocal functionals, and a hybrid too can misplace such a shell.", "An electron that might trap itself beside it wasn't sought. Only the nearest neighbours are listed, so longer bonds may be left out.", "The remaining notes are on the crystal's structure and ground state.", "Without spin–orbit coupling, the gap in r²SCAN of a compound of Pb, Bi or Po can be far wider than the real one, as it is in PbTe and Bi₂Te₃.", "With spin–orbit coupling a gap in r²SCAN is usually too narrow, so it needn't be nearer the real one than the gap without."], "caution": "Some of these results are doubtful; see the notes after them.", "structure": {"cell": {"a": 13.073, "b": 4.03, "c": 9.656, "beta": 91.58}, "sites": [["Bi", "4i", 0.283, 0, 0.1941], ["Cd", "2a", 0, 0, 0], ["Cd", "2c", 0, 0, 0.5], ["S", "4i", 0.0812, 0, 0.7564], ["S", "4i", 0.3563, 0, 0.9464], ["Br", "4i", 0.3625, 0, 0.57]], "relaxed_in": "r²SCAN", "starting_structure": "a measured one from the Crystallography Open Database"}, "values": {"host_band_gap_eV": 2.87, "stable_charges": [4, 1, 0], "transition_levels": [{"charges": "+4/+1", "above_valence_band_eV": 0.32, "below_conduction_band_eV": 2.54}, {"charges": "+1/0", "above_valence_band_eV": 1.01, "below_conduction_band_eV": 1.85}]}, "ground_state": {"method": "r²SCAN", "program": "our DFT code", "energy_above_hull_meV_per_atom": 0, "magnetic_order": "none"}, "notes_on_the_results": {"notes": ["Charges from +4 to −2 were calculated, in a supercell of 50 atoms whose images lie 9.7 Å apart. There, at one mean-value k-point, away from Γ, VASP relaxed 43 defect structures with PBEsol, and then, with r²SCAN, the best at each charge that the defect held. A relaxation stops, often at its first step in the second functional, once it is predicted to gain under 4 meV more in the first or 8 meV in the second, and that gain is counted. One that runs out of steps may have up to 50 meV left. The size correction (after Kumagai and Oba) uses a static permittivity of 15 to 53 by axis. Of two sites it is on the one that is lowest at a charge of 0, by 0.35 eV in PBEsol. Its other charges were started only there, and on another site its levels may differ.", "VASP then ran DD-RSH-CAM on seven of the defect's structures and on the perfect cell, with the atoms held. Those are the states that were stable in r²SCAN or might become so, with any other spin that lay lowest in PBEsol but that neither of the two could hold, and the hybrid hasn't tested any other charge. The valence-band top is the perfect cell's highest level, moved by r²SCAN's step from its k-point to the true top, and the gap of 2.9 eV is DD-RSH-CAM's by our DFT code. These values leave out spin–orbit coupling, which narrows the ground state's gap by 0.43 eV. DD-RSH-CAM's share of exact exchange falls from 100% at short range to 14% at long range, which is the inverse of the crystal's electronic permittivity, and is half way between at 0.4 Å.", "As the Fermi level rises through the gap, the defect's charge goes from +4 to +1, then 0. (+4/+1) lies 0.32 eV above the valence-band top and 2.54 eV below the conduction-band bottom. It takes more than one electron at once (negative U), and there the charge +3 lies 0.27 eV higher and +2 lies 0.62 eV higher. (+1/0) lies 1.01 eV above the valence-band top and 1.85 eV below the conduction-band bottom. No negative state was found to be stable in the gap (though the crossing (0/−1) lies only 0.49 eV inside the conduction band).", "Counting from the valence-band top, the study from r²SCAN's energies, in HSE06's gap of 2.6 eV, has (+4/+1) at 0.46 eV; (+1/0) at 1.16 eV; (0/−1) at 2.47 eV. That puts (+4/+1) 2.12 eV, (+1/0) 1.42 eV and (0/−1) 0.11 eV below HSE06's conduction-band bottom.", "At a charge of 0, with four unpaired electrons and 97% of the atoms' spin on one Fe, it has 6 S at 2.47 to 2.66 Å, where Cd had 6 S at 2.61 to 2.79 Å. At a charge of +1, with five unpaired electrons and 90% of the atoms' spin on one Fe, it has 6 S at 2.41 to 2.60 Å, where Cd had 6 S at 2.61 to 2.79 Å. At a charge of +4, with four unpaired electrons and 90% of the atoms' spin on one Fe, it has 5 S at 2.19 to 2.37 Å, where Cd had 6 S at 2.61 to 2.79 Å (of which 1 S is now 3.41 Å away), and lies 0.6 Å off the site, and 2 S atoms have moved 0.9 Å towards the defect's site, and two S have formed a bond of 2.05 Å.", "At a charge of +3, DD-RSH-CAM leaves a force of 1.1 eV/Å, net of any in the perfect cell, on an atom of a localised state that misses being stable by 0.27 eV, so that state might gain up to some tenths of an eV by relaxing."]}, "run_times": {"this_property": ["Our DFT code, r²SCAN DFPT permittivity and Born charges with their ground state (10 atoms, 60 k-points, further k-points of its own for the field's response): 37 s on 16 vCPUs (AMD EPYC).", "Our DFT code, RPA@r²SCAN dielectric matrix at one q-point with its ground state (10 atoms, 3 k-points, 1,061 empty bands, 150 eV screening cutoff): 30 s on 16 vCPUs (Intel Xeon).", "Our DFT code, DD-RSH-CAM single point (10 atoms, 48 k-points): 93 s on 16 vCPUs (Intel Xeon).", "Our DFT code, DD-RSH-CAM's screened stand-in single point with band energies (10 atoms, 48 k-points, bands at 1 k-point): 1.7 min on 16 vCPUs (Intel Xeon).", "Our DFT code, r²SCAN single point, 2 runs (10 atoms): 8 s (40 k-points) and 15 s (162 k-points) on 4 vCPUs (AMD EPYC).", "Our DFT code, HSE06 single point with band energies (10 atoms, 48 k-points, bands at 1 k-point): 42 s on 16 vCPUs (AMD EPYC).", "Our DFT code, r²SCAN single point with band energies (10 atoms, 96 k-points, bands at 4 k-points): 19 s on 4 vCPUs (Intel Xeon).", "Our DFT code, r²SCAN DFPT Γ-point phonons, permittivity and Born charges with their ground state (10 atoms, 60 k-points, further k-points of its own for the field's response): 53 s on 16 vCPUs (AMD EPYC).", "pydefect, finite-size charge corrections, 50 runs: 2 to 4 s each on 4 vCPUs, summing to 2.1 min.", "Its runs, timed or not, include those on the perfect crystal, and the semilocal search for the defect's structures."]}}